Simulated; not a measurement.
{"property": "migration barrier of a dopant or an impurity", "host": "Cu", "host_structure": "fcc", "guest": "Ti", "defect": "Ti on a site of Cu, paired with a vacancy of Cu", "definition": "The highest point of the lowest path that was found on which the guest can travel without end in at least one direction, counted from the defect's lowest form (a form is a relaxed local minimum). As for diffusion in equilibrium, the path needn't pass through that form, though a guest that starts there has to get out of it first. Only paths on which the vacancy stays within 3.6 Å of the guest's site count, so the path has any way that the vacancy needs round the guest as well as their exchange. It leaves out the energy to form the vacancy.", "method": "Plane-wave PAW DFT in our DFT code, on the host's r²SCAN lattice, with the supercell fixed and all atoms free. Forms were relaxed from many starts and joined by climbing-image elastic bands, in r²SCAN at 420 eV, in 108 sites with 2×2×2 k-points. In all it took 8 relaxations and 8 bands in r²SCAN. r²SCAN's barrier is from single points on the deciding structures, at 520 eV with 4×4×4 k-points. The moments were free, from one start in which none was reversed. There is no zero-point, thermal, spin–orbit or added dispersion term.", "known_errors": "r²SCAN missed 10 measured activation energies of solutes in Cu and Al by 0.23 eV on average (at worst 0.56 too low). No other host was checked. The search can miss a lower form or path. A second one, with other random starts and twice the effort, moved 3 of 97 barriers by over 0.1 eV. VASP, on the same structures, came within 0.02 eV of 18 r²SCAN barriers of closed-shell defects in hosts with a gap, on average, and 0.11 at worst.", "migration_barrier_eV": {"r2SCAN": 0.72}, "r2SCAN_barrier_is_for_travel": "in all three dimensions", "highest_hop_in_which_the_guest_moves": {"top_over_the_lowest_form_eV": {"r2SCAN": 0.55}, "top_over_its_own_lower_end_in_r2SCAN_as_relaxed_eV": 0.55}, "diffusion_by_thermal_vacancies": {"about": "The activation energy is the formation energy, less the binding (positive if they attract), plus the migration barrier, all in r²SCAN.", "r2SCAN_vacancy_formation_eV": 1.18, "r2SCAN_binding_of_the_lowest_pair_eV": 0.06, "r2SCAN_activation_energy_eV": 1.84}, "directions": {"about": "These are r²SCAN's as relaxed, and those by extent count from form A. Directions and planes are in the conventional cell, and stand for their equivalents, which together may span more dimensions than one path does. All but the lowest had a lighter search, and so are upper bounds.", "r2SCAN_barriers_by_extent_of_travel_eV": {"in all three dimensions": 0.74}}, "path": {"about": "Structures and energies here are r²SCAN's as relaxed, before the final single points, and energies count from form A. A letter stands for all of a form's copies by symmetry, and a hop may be taken either way. Up to five of the lowest forms are listed, with those on the path. Other atoms than those named may lie well off their sites.", "forms": {"A": {"r2SCAN_energy_eV": 0.0, "is": "Ti on a site of Cu, with a site of Cu empty 2.5 Å from its own. Nearest to the guest are 11 Cu at 2.52 to 2.68 Å."}, "B": {"r2SCAN_energy_eV": 0.04, "is": "Ti on a site of Cu, with a site of Cu empty 3.6 Å from its own. Nearest to the guest are 12 Cu at 2.56 to 2.57 Å."}}, "hops": [{"hop": 1, "between": ["A", "B"], "largest_moves": "Cu by 2.4 Å", "r2SCAN_energies_along_it_eV": [0.0, 0.17, 0.58, 0.74, 0.59, 0.21, 0.04], "is_the_highest": true}, {"hop": 2, "between": ["A", "A"], "largest_moves": "Ti by 2.2 Å", "r2SCAN_energies_along_it_eV": [0.0, 0.27, 0.55, 0.41, 0.17, 0.0]}], "a_sequence_of_hops_that_repeats": [1, 1, 2], "at_the_highest_saddle": "Nearest to the guest are 12 Cu at 2.53 to 2.69 Å."}, "r2SCAN_as_relaxed_by_sites_in_the_supercell_eV": {"108": 0.74}, "structures": {"about": "The cells are the host's r²SCAN ones. The atoms are those within 4.5 Å of the guest, in Å from it, as r²SCAN relaxed them. The saddle needn't lie beside the lowest form.", "space_group": "Fm-3m (225)", "conventional_cell_ang": [[3.577, 0.0, 0.0], [0.0, 3.577, 0.0], [0.0, 0.0, 3.577]], "supercell_ang": [[0.0, 0.0, 10.73], [10.73, 0.0, 0.0], [0.0, 10.73, 0.0]], "lowest_form": ["Ti 0.00 0.00 0.00", "Cu -0.12 1.70 1.86", "Cu -0.12 1.70 -1.86", "Cu 1.70 -0.12 1.86", "Cu 1.70 -0.12 -1.86", "Cu -1.92 1.69 0.00", "Cu 1.69 -1.92 0.00", "Cu -1.92 -0.11 -1.80", "Cu -1.92 -0.11 1.80", "Cu -0.11 -1.92 -1.80", "Cu -0.11 -1.92 1.80", "Cu -1.90 -1.90 0.00", "Cu -0.09 3.40 0.00", "Cu 3.40 -0.09 0.00", "Cu -0.13 -0.13 -3.59", "Cu -0.13 -0.13 3.59", "Cu -3.70 -0.12 0.00", "Cu -0.12 -3.70 0.00", "Cu 1.66 3.43 -1.78", "Cu 1.66 3.43 1.78", "Cu 3.43 1.66 -1.78", "Cu 3.43 1.66 1.78", "Cu 1.67 1.67 3.59", "Cu 1.67 1.67 -3.59", "Cu -1.92 3.45 -1.79", "Cu -1.92 3.45 1.79", "Cu 3.45 -1.92 -1.79", "Cu 3.45 -1.92 1.79", "Cu -1.94 1.67 -3.60", "Cu -1.94 1.67 3.60", "Cu 1.67 -1.94 3.60", "Cu 1.67 -1.94 -3.60", "Cu -3.71 1.67 1.79", "Cu -3.71 1.67 -1.79", "Cu 1.67 -3.71 1.79", "Cu 1.67 -3.71 -1.79", "Cu -1.92 -1.92 -3.57", "Cu -1.92 -1.92 3.57"], "highest_saddle": ["Ti 0.00 0.00 0.00", "Cu 1.77 -1.81 0.00", "Cu -0.10 1.72 1.86", "Cu -0.10 1.72 -1.86", "Cu -1.91 1.71 0.00", "Cu 1.68 -0.12 -1.96", "Cu 1.68 -0.13 1.96", "Cu -0.10 -1.90 1.80", "Cu -0.10 -1.90 -1.80", "Cu -1.91 -0.09 1.80", "Cu -1.91 -0.09 -1.80", "Cu -1.89 -1.87 0.00", "Cu 2.56 0.85 0.00", "Cu -0.07 3.42 0.00", "Cu -0.14 -0.11 3.62", "Cu -0.14 -0.11 -3.62", "Cu -0.09 -3.66 0.00", "Cu -3.71 -0.09 0.00", "Cu 1.69 3.44 1.79", "Cu 1.69 3.44 -1.79", "Cu 3.47 -1.87 1.80", "Cu 3.47 -1.87 -1.80", "Cu -1.90 3.48 1.78", "Cu -1.90 3.48 -1.78", "Cu 1.67 1.71 3.63", "Cu 1.67 1.71 -3.63", "Cu 3.51 1.72 -1.95", "Cu 3.51 1.72 1.95", "Cu -1.92 1.70 3.58", "Cu -1.92 1.70 -3.58", "Cu 1.69 -3.66 1.77", "Cu 1.69 -3.66 -1.77", "Cu 1.68 -1.93 3.62", "Cu 1.68 -1.93 -3.62", "Cu -3.71 1.69 1.78", "Cu -3.71 1.69 -1.78", "Cu -1.91 -1.90 3.57", "Cu -1.91 -1.90 -3.57"]}, "warnings_in_any_run_including_those_set_aside": {"cutoff_below_recommended": "The cutoff of 420 eV is below the recommended 500 eV.", "lost_moment": "An atom or the cell lost its initial magnetic moment."}, "run_times": ["a stretch of the search, which is many r²SCAN relaxations and elastic bands, in our DFT code, 2 runs (107 atoms): 764 to 6,017 s each on 32 vCPUs (AMD EPYC).", "r²SCAN single point, at the higher cutoff and on the finer mesh, in our DFT code, 4 runs (107 atoms): 871 to 1,019 s each on 16 vCPUs (AMD EPYC).", "r²SCAN single point, at the higher cutoff and on the finer mesh, in our DFT code, 4 runs (107 atoms): 521 to 672 s each on 32 vCPUs (AMD EPYC).", "r²SCAN relaxation and single point of a cell without the pair, in our DFT code, 3 runs (107 to 108 atoms): 389 to 1,163 s each on 16 vCPUs (AMD EPYC).", "r²SCAN relaxation and single point of a cell without the pair, in our DFT code (108 atoms): 754 s on 32 vCPUs (AMD EPYC)."]}